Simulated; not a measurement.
{"formula": "BaUNpS6", "space_group": "P-31c", "property": "band gap", "method": {"name": "HSE06, without phonons or spin–orbit coupling", "program": "dft", "known_error": "We have no test on such magnets, and in our tests on four magnetic dioxides of actinides HSE06 missed the measured gap by 0.3 eV on average."}, "notes": ["HSE06 with spin–orbit coupling isn't set up here for magnets.", "Spin–orbit coupling, which is left out, splits a partly filled f shell, and may change this gap markedly.", "The remaining notes are on the crystal's structure and ground state.", "A partly filled 5f shell has several states in r²SCAN, and a calculation can end in one that is up to 0.1 eV per atom above the lowest, with another gap and another ranking of the magnetic orders.", "The ground state's moments on neptunium are the spins alone, without the orbital moments that spin–orbit coupling brings. The real moments on neptunium, and their order, may be quite different, or they may vanish.", "r²SCAN puts the filled 5f levels of neptunium too high and the empty ones too low, so the real gap may be much wider than r²SCAN's.", "The ground state's two gaps alone don't show whether spin–orbit coupling has inverted the bands.", "r²SCAN+rVV10 can choose the wrong magnetic order, or give one to a crystal that really has none."], "caution": "The crystal's structure or ground state is in some doubt; see the notes after the results.", "structure": {"cell": {"a": 6.942, "c": 12.665}, "sites": [["Ba", "2b", 0, 0, 0], ["U", "2c", "1/3", "2/3", 0.25], ["Np", "2d", "2/3", "1/3", 0.25], ["S", "12i", 0.013, 0.3891, 0.1346]], "relaxed_in": "r²SCAN+rVV10", "starting_structure": "a calculated one from the Alexandria database"}, "values": {"band_gap_eV": 2.18, "gap_type": "direct", "valence_top_at": "Γ", "conduction_bottom_at": "Γ", "least_direct_gap_eV": 2.18, "band_gap_with_spin_orbit_eV": null}, "ground_state": {"method": "r²SCAN+rVV10", "program": "dft", "energy_above_hull_meV_per_atom": 120, "band_gap_eV": 0.98, "band_gap_with_spin_orbit_eV": 0.64, "magnetic_order": "antiferromagnetic"}, "notes_on_the_results": {"notes": ["The conduction bands are as low at A, to within 0.01 eV.", "The remaining notes are on the crystal's structure and ground state.", "Against the structure on which the magnetic orders were first compared, the lowest one's relaxation strains the crystal by up to 1.2%."]}, "run_times": {"this_property": ["HSE06 single point with band energies (18 atoms, 18 k-points, bands at 5 k-points, spin-polarised): 9.4 min on 16 vCPUs (AMD EPYC).", "PBEsol+U single point, 2 runs (18 atoms, 9 k-points, spin-polarised): 24 to 40 s each on 4 vCPUs (AMD EPYC).", "PBEsol+U search for the lowest filling of the orbitals (18 atoms, 9 k-points, spin-polarised, light settings): 4.4 min on 4 vCPUs (AMD EPYC).", "HSE06 single point with band energies, with its SCF unconverged, 2 runs (18 atoms, 18 k-points, bands at 5 k-points, spin-polarised): 86 s to 1.9 min each on 32 vCPUs (AMD EPYC).", "Together these used 4.6 vCPU-hours."]}}